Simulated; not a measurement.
{"formula": "C", "crystal": "diamond", "space_group": "Fd-3m", "property": "how much a point defect lowers the lattice thermal conductivity", "of": {"defect": "Li on C's site", "site": "8a (0.125, 0.125, 0.125)", "charge": 0, "unpaired_electrons": 3, "guest's_distance_from_that_site_in_r²SCAN_Å": 0.1, "masses_amu": {"Li": 6.9, "C": 12.0}, "1e20_per_cm3_as_percent_of_the_atoms": 0.056}, "series": ["Defects on C's site in diamond, at a charge of 0, as scatterers of heat", "Li on C's site in diamond, at each charge, as a scatterer of heat", "Li on C's site in different crystals, at a charge of 0, as a scatterer of heat"], "method": {"programs": "VASP 6.6.1 for the forces, phono3py 4.13 for three-phonon scattering and the Boltzmann equation, FourPhonon 1.3 for four-phonon scattering, and our own scripts for the sum over the three lowest branches, isotope scattering (by Tamura's formula), relaxations, force constants and T-matrix", "steps": ["The defect's spin and starting structure were taken from a separate search of ours in VASP, among several structures. By that search's energies in r²SCAN, set against HSE06's band edges, this is its stable charge for Fermi levels from 1.1 to 2.51 eV above the valence-band top, in a gap of 5.3 eV.", "It was relaxed in r²SCAN in supercells of 64 and 216 sites, and from r²SCAN's structure in HSE06 and in PBEsol in 64, each at that method's own lattice constants, with its spin held. Since one k-point can distort a defect in the small supercell, r²SCAN relaxed it there with 4 symmetric ones, and the force that one alone then leaves was taken out of the other two methods' relaxations. Its distances and stretching constants are given for the large supercell in r²SCAN, and for the small one in the other two. ", "In each of those, force constants were calculated for the guest and its first neighbours, and for any far-moved or spin-bearing atoms and their neighbours, by moves of ±0.02 Å, with symmetry used for equivalent atoms. In r²SCAN's small supercell that was done for the nearest 17 atoms, out to about the second neighbours, and every method takes the outer ones' part from there. HSE06 and PBEsol take the change from the small supercell to the large one from r²SCAN. Further out, to about 7 Å, the change in the force constants comes from the defect's strain and the pure crystal's third-order constants.", "Each phonon's rate of scattering is the T-matrix's, which holds to all orders for one defect in an endless crystal (after Mingo and others, 2010). It's averaged over the defect's orientations, multiplied by the concentration, and added to the phonon's other rates. A rate that is given for a frequency is a weighted mean over the phonons within about 12% of it, each scaled to it as the fourth power (or within about 20% and as the square, for the pure crystal's). So near a sharp resonance it can be far from the rate at that very frequency. Mass and bonds interfere, so their separate parts don't add up to the whole. A resonance here is a frequency at which one scattering channel's phase shift rises through an odd multiple of π/2, where that channel scatters as strongly as it can. It may be sharp or very broad, and is counted only if the shift goes on by at least 0.1π before it falls back. The shifts are found with the crystal's spectrum smoothed over about 0.2% of its highest frequency, so a resonance that needs a sharper feature of that spectrum, such as a flat band's edge, isn't counted. In 200 tests on coarser grids of frequencies and wavevectors, 96% gave the same result within 3%. In the others the lowest resonance moved by up to 60%, or was found on only one grid.", "The pure crystal was relaxed in each method, at 0 K and with no thermal expansion. HSE06's was relaxed in r²SCAN with the hybrid's change in the forces and stress added, as found in a supercell of 64 atoms.", "Its harmonic force constants come from moving each atom by ±0.02 Å, in r²SCAN in a supercell of 216 atoms. HSE06's and PBEsol's are those, plus the method's own difference from r²SCAN in 64 atoms. Each supercell has one k-point, away from Γ, and a cutoff of 420 eV.", "Its third- and fourth-order constants were fitted to the forces in small, randomly shaken supercells, in r²SCAN and in PBEsol. HSE06 has no fit of its own. It takes r²SCAN's, with the third order multiplied by 1.06, the ratio of the two methods' cubic forces in one shaken supercell.", "The conductivity is the lattice's alone, with three-phonon, four-phonon and natural isotope scattering, and is a mean over directions unless one is named. Relaxation times were summed over a mesh of 29,791 wavevectors, except in the three lowest branches, which our own script summed over 6,000 distinct ones that crowd towards Γ. There the three- and four-phonon rates are interpolated, with the three-phonon ones near Γ calculated on meshes two and four times as fine. For longer waves than were calculated, both are taken to fall as the square of the frequency. What the full solution of the Boltzmann equation adds to the relaxation times' result was taken from a mesh of 9,261 wavevectors, and the tunnelling between branches was added."], "known_error": "This method missed our pass mark against measurements at 300 K. For 11 impurities that give few free carriers, r²SCAN's added thermal resistivity is typically off by a factor of 1.6, either way, where the mark was 1.5. The worst three are off by 2.5 to 3, and the conductivity itself typically by 22%. Of 21 pairs of their samples that differ clearly, 15 are in the right order. A twelfth impurity gave no result. The change in the force constants is cut off beyond the nearest atoms, in every method alike. Against r²SCAN's own forces for a frozen sound wave, on ten dopants, that put the bonds' part of the scattering off by about 10% in the middle of the acoustic band, and by a typical factor of 1.5 (2.7 at worst) at the lowest frequencies tested, either way. Against published calculations of 12 defects, r²SCAN's added resistivity is within 40% for nine. For three shallow dopants it's about two to four times smaller than theirs, which we haven't explained."}, "results": {"r²SCAN": {"mean_conductivity_at_300_K_W_per_m_K": {"pure": 2250, "1e17 per cm³": 2240, "1e18 per cm³": 2120, "1e19 per cm³": 1540, "1e20 per cm³": 551, "1e21 per cm³": 122}, "defects_per_cm3_that_lower_it_by": {"a tenth": 2e+18, "half": 2.5e+19}, "with_1e20_defects_per_cm3": {"fall_at_300_K_percent": 76, "added_thermal_resistivity_at_300_K_m_K_per_kW": 1.4, "conductivity_at_300_K_with_part_of_the_scattering_W_per_m_K": {"the change of mass alone": 1910, "the change of the bonds alone": 558}, "other_conductivities_W_per_m_K": {"at 200 K": {"pure": 4770, "with_defects": 673}, "at 400 K": {"pure": 1540, "with_defects": 502}, "at 600 K": {"pure": 964, "with_defects": 431}, "with boundaries that limit free paths to 20 nm, at 300 K": {"pure": 77.9, "with_defects": 63.3}, "with boundaries that limit free paths to 100 nm, at 300 K": {"pure": 314, "with_defects": 175}, "with boundaries that limit free paths to 1000 nm, at 300 K": {"pure": 1220, "with_defects": 358}}, "below_which_half_of_the_heat_is_carried_by_relaxation_times_at_300_K": {"frequency_THz": {"pure": 14}, "free_path_nm": {"pure": 500}}, "mean_scattering_rates_of_phonons_at_300_K_per_ns": {"4 THz": {"by_their_mass_alone": 0.0074, "in_the_pure_crystal": 4.3}, "6 THz": {"by_their_mass_alone": 0.038, "in_the_pure_crystal": 8.7}, "8 THz": {"by_their_mass_alone": 0.12, "in_the_pure_crystal": 13}, "12 THz": {"by_their_mass_alone": 0.66, "in_the_pure_crystal": 19}, "16 THz": {"by_their_mass_alone": 2.7, "in_the_pure_crystal": 21}, "24 THz": {"by_their_mass_alone": 14, "in_the_pure_crystal": 40}}}, "lowest_resonance": {"frequency_THz": 3.0}, "the_guest's_neighbours": [{"to": "1 C", "distance_Å": 1.73, "stretching_constant_eV_per_Å2": 15.5}, {"to": "3 C", "distance_Å": 1.78, "stretching_constant_eV_per_Å2": 14.0}], "C's_neighbours_in_the_pure_crystal": [{"to": "4 C", "distance_Å": 1.54, "stretching_constant_eV_per_Å2": 13.8}], "principal_stiffnesses_against_moving_that_atom_alone_eV_per_Å2": {"Li": [12.1, 12.1, 16.3], "C in the pure crystal": [46.2, 46.2, 46.2]}}, "HSE06": {"no_result": "Relaxed in HSE06 with one k-point, an atom moved 0.39 Å from its place in r²SCAN. But with the effect of 4 symmetric k-points added, as found in r²SCAN, the structure that it reached lies 0.085 eV above its unrelaxed start. So that move is probably false, and no values are given."}, "PBEsol": {"no_result": "Relaxed in PBEsol with one k-point, it left r²SCAN's structure, so it was relaxed again with 4 symmetric ones. Its force constants, which have one k-point, then leave a distortion unstable, along which it gains under 1 meV with the symmetric ones. So that is probably the single k-point's doing, and no harmonic scattering rates can be given."}}, "structure": {"host": {"cell_in_Å": {"r²SCAN": {"a": 3.561}, "HSE06": {"a": 3.543}, "PBEsol": {"a": 3.555}}, "sites_in_r²SCAN": [["C", "8a", 0.125, 0.125, 0.125]], "origin_choice": 2, "starting_structure": "a measured one from the Crystallography Open Database"}, "the_guest's_place_in_r²SCAN_as_fractions_of_the_cell": [0.108, 0.142, 0.142], "nearby_atoms_in_r²SCAN_in_Å_from_the_guest_with_x_along_a_and_y_in_the_plane_of_a_and_b": [["Li", 0.0, 0.0, 0.0], ["C", -1.0, 1.0, 1.0], ["C", 1.07, -1.07, 0.94], ["C", 1.07, 0.94, -1.07], ["C", -0.94, -1.07, -1.07], ["C", 0.05, 1.74, 1.74], ["C", -1.74, -0.05, 1.74], ["C", -1.74, 1.74, -0.05], ["C", -1.73, -1.85, -0.07], ["C", 1.85, 1.73, -0.07], ["C", 0.07, 1.73, -1.85], ["C", -1.73, -0.07, -1.85], ["C", 0.07, -1.85, 1.73], ["C", 1.85, -0.07, 1.73], ["C", 0.05, -1.85, -1.85], ["C", 1.85, -0.05, -1.85], ["C", 1.85, -1.85, -0.05]]}, "notes": {"on all the methods": ["These values are for this defect alone, spread at random, with no clusters or precipitates. The higher concentrations may be far more than the crystal can dissolve.", "Scattering by the defect's spin, or by its hopping between equivalent distortions, is left out.", "In r²SCAN the defect has less symmetry in the small supercell than in the large one. So where HSE06 and PBEsol split neighbours or stiffnesses that are alike in r²SCAN, that's probably their small supercell's doing.", "Spin–orbit coupling is left out.", "In r²SCAN, the added resistivity at 1e20 per cm³ changes by 0.63% without the finest mesh of wavevectors, by relaxation times, and by 6.2% if the second neighbours' own force constants come from the strain alone.", "In the small supercell, one k-point leaves a force of up to 0.35 eV/Å in r²SCAN on the structure that was relaxed with several. So the defect feels its periodic images strongly there, and the other methods' differences from r²SCAN are less sure.", "The pure crystal's own force constants and scattering rates were calculated once beforehand, in 65 core-hours, which the runs below leave out."], "on r²SCAN": ["The guest is held so loosely that it would move by 0.22 Å (root mean square) along its softest direction at 300 K, against 0.03 Å in the pure crystal. Harmonic force constants describe that poorly, so these values are rough."]}, "run_times": ["r²SCAN relaxation in VASP, 6 runs (64 to 216 atoms): 69 to 1,577 s each on 32 vCPUs (AMD EPYC, Intel Xeon).", "r²SCAN relaxation in VASP, 3 runs (64 atoms): 53 to 65 s each on 16 vCPUs (AMD EPYC).", "r²SCAN force constants in VASP (64 atoms): 1,509 s on 16 vCPUs (Intel Xeon).", "the change in the force constants, and the supercell's stability, 5 runs: 1 to 2 s each on 4 vCPUs (AMD EPYC, Intel Xeon).", "r²SCAN force constants in VASP, 3 runs (216 atoms): 597 to 887 s each on 32 vCPUs (AMD EPYC, Intel Xeon).", "the T-matrix, and the Boltzmann equation in phono3py, 2 runs: 279 to 331 s each on 16 vCPUs (Intel Xeon).", "the scattering's phase shifts, for any resonances, 2 runs: 91 to 129 s each on 16 vCPUs (AMD EPYC).", "HSE06 relaxation in VASP, 2 runs (64 atoms): 241 to 1,549 s each on 16 vCPUs (AMD EPYC, Intel Xeon).", "HSE06 single point, with the orbitals' phases, in VASP (64 atoms): 136 s on 16 vCPUs (Intel Xeon).", "HSE06 force constants in VASP (64 atoms): 1,256 s on 16 vCPUs (AMD EPYC).", "PBEsol relaxation in VASP, 3 runs (64 atoms): 29 to 240 s each on 16 vCPUs (AMD EPYC, Intel Xeon).", "PBEsol force constants in VASP, 2 runs (64 atoms): 212 to 327 s each on 16 vCPUs (AMD EPYC, Intel Xeon).", "PBEsol relaxation in VASP, 3 runs (64 atoms): 113 to 346 s each on 32 vCPUs (AMD EPYC, Intel Xeon)."]}